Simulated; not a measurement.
{"series": "Si3H8* → SiH3SiHSiH3* + H* on MnP-type RhSi(011)", "what_changes": "the layer that covers the face", "about": "These values are gathered from the members' own records, and the series may have further members that aren't given here. A pair of members is compared in the methods that have both. The methods disagree on it if two put it in opposite orders, each by more than any stated margin, and it's otherwise too close to tell if one is within that margin. Signs are counted likewise. A percentage is null where the mean size is within the margin. Agreement between methods doesn't show that they're right.", "quantities": [{"quantity": "the top above the free molecule, in eV", "methods_and_checks": ["Plane-wave PAW DFT. rev-vdW-DF2 made the structures and vibrations, from starts that learned potentials proposed, and r²SCAN+rVV10, optB88-vdW and RPBE are single points on those structures. optB88-vdW is close kin to rev-vdW-DF2, so their agreement shows little. RPBE has no dispersion, so it binds large fragments too weakly, to the slab and to each other. A star marks what is adsorbed. Energies are electronic, with no zero-point energy unless they say so. PET-MAD ran with D3 dispersion. A covered cell keeps its whole layer, and no barrier to getting through that is counted. Against 15 barriers of small molecules on Ru, Rh, Ir and NiAl, derived from measurements (three are those of functionals that match molecular beams, one of them RPBE), the mean absolute error was 0.41 eV (46% of the mean size) in rev-vdW-DF2, 0.50 (55%) in r²SCAN+rVV10, 0.35 (39%) in optB88-vdW and 0.16 (18%) in RPBE. On average rev-vdW-DF2 put the 7 from the gas 0.56 eV (77%) too low, the 5 splittings on the surface 0.29 eV (31%) too low and the 3 recombinations 0.28 eV (22%) too high. In rev-vdW-DF2, 29 differences between them of over 0.2 eV (0.87 on average) were 58% off, and 86% had the right sign. So rev-vdW-DF2 missed our pass mark (0.2 eV and 25%, with differences under 50% off and 85% right in sign). RPBE met it. Trends between faces are barely tested. No measured case had a halogen, a precursor or a large ligand, or was on Mo or a silicide. That check is of clean faces. Among spectators only two values were checked, water's binding among O on Ru and CO's barrier to burning among O on Rh (with 0.44 of a layer, against the measured 0.5), and the mean absolute error was 0.18 eV (20% of the mean size) in rev-vdW-DF2, 0.33 (37%) in r²SCAN+rVV10, 0.18 (21%) in optB88-vdW and 0.27 (30%) in RPBE. These are too few for a pass."], "members": [{"member": "none", "r²SCAN+rVV10": -0.36, "optB88-vdW": -0.29, "RPBE": 0.69}, {"member": "PF3*, 7 in the cell, or 4.4 a nm²", "note": "Its own record lists doubts.", "r²SCAN+rVV10": -0.14, "optB88-vdW": 0.04, "RPBE": 1.9}, {"member": "Cl*, 14 in the cell, or 8.8 a nm²", "note": "Its own record lists doubts. ", "r²SCAN+rVV10": -0.17, "optB88-vdW": 0.02, "RPBE": 2.09}, {"member": "F*, 16 in the cell, or 10.1 a nm²", "note": "The reactants are still whole on both sides of this saddle, so it only changes how they're bound. Its own record lists doubts. ", "r²SCAN+rVV10": -0.99, "optB88-vdW": -0.79, "RPBE": 0.82}, {"member": "Si*, 20 in the cell, or 12.6 a nm²", "note": "Its own record lists doubts.", "rev-vdW-DF2": -0.35, "r²SCAN+rVV10": -0.38, "optB88-vdW": -0.4, "RPBE": 0.64}]}]}